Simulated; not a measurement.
{"step": "AlH(CH3)2* → Al(CH3)2* + H*", "covered_by": "Al*, 19 in the cell, or 16.4 a nm²", "face": "Al₃Sc(111)", "about": "Part of a network of reactions for the thermal atomic layer deposition of Al3Sc on itself. The slab was cut from the crystal at rev-vdW-DF2's lattice (a = 4.094 Å), and is 7.3 Å thick, with its lowest 50% of atoms held and Al and Sc outermost. In rev-vdW-DF2 it had the lowest surface energy of 9 endings of 5 low-index faces that aren't polar, each in its smallest cell, at chemical potentials midway between those of the film's equilibria with its two neighbouring solids. In rev-vdW-DF2's tests of this slab with Cl, CO and an adatom, a finer k-mesh than the energies' moved an energy of adsorption by up to 0.03 eV (2.3%), a wider cell (where the site was the same) by 0.04 eV (2.8%), and more held layers by 0.11 eV (7.6%), where the percentages are of those energies' mean size.", "method": "Plane-wave PAW DFT in our DFT code. rev-vdW-DF2 made the structures and vibrations, from starts that learned potentials proposed, and r²SCAN+rVV10, optB88-vdW and RPBE are single points on those structures. optB88-vdW is close kin to rev-vdW-DF2, so their agreement shows little. RPBE has no dispersion, so it binds large fragments too weakly, to the slab and to each other. A star marks what is adsorbed. Energies are electronic, with no zero-point energy unless they say so. PET-MAD ran with D3 dispersion. The slab is Al48Sc16, with its lowest 32 atoms held, in a cell of 1.16 nm² by 27.5 Å, with a dipole correction. Its k-mesh is 2×2 shifted for structures and 3×3 shifted for energies, which are extrapolated from a Gaussian smearing of 0.2 eV. Each energy had a search for lower electronic states. rev-vdW-DF2's also tested for a magnet, and the other methods have spin only where it found one. In a bond or a structure the slab's atoms are marked (s) and the layer's (l), and z is from the slab's highest atom under the layer alone. Atoms count as bonded within 1.22 times the sum of their covalent radii plus 0.1 Å, and hollows of different stacking aren't told apart. Wavenumbers are with the slab held still, so by the reduced mass the stretch of a bond to one of its atoms is too low, by up to about half where that atom is much the lighter. The layer is held still too, so the stretch of a heavy atom's bond to one of its light atoms can be several times too low. The layer serves as the surface. Its atoms stay near their places in the lowest arrangement found in which all touch the slab, and none of the slab's moves by over about 1.8 Å. Each energy is taken against that layer alone. Whatever the equation names is added to the whole layer. Whether such a layer would form, or last at a process's temperature, isn't tested here. Each reactant and product is at its lowest found, in a cell of its own with the whole layer.", "the_layer_alone_in_rev-vdW-DF2": {"copies_by_their_bonds": {"Al to 2 Al and 1 Sc": 5, "Al to 1 Al": 5, "Al to 1 Al and 1 Sc": 4, "Al to 1 Sc": 2, "Al to 3 Al": 2, "Al to 2 Al": 1}, "contacts_of_bonding_length_between_copies": {"Al–Al": 57}}, "search": "The learned potential PET-MAD began 18 scans and 40 guesses with the bonds half made, and refined the lowest. DFT tried 3 of its lowest paths, and a lower one may exist. Moves between sites are taken to be faster than the step.", "known_errors": ["Against 15 barriers of small molecules on Ru, Rh, Ir and NiAl, derived from measurements (three are those of functionals that match molecular beams, one of them RPBE), the mean absolute error was 0.41 eV (46% of the mean size) in rev-vdW-DF2, 0.50 (55%) in r²SCAN+rVV10, 0.35 (39%) in optB88-vdW and 0.16 (18%) in RPBE. On average rev-vdW-DF2 put the 7 from the gas 0.56 eV (77%) too low, the 5 splittings on the surface 0.29 eV (31%) too low and the 3 recombinations 0.28 eV (22%) too high. In rev-vdW-DF2, 29 differences between them of over 0.2 eV (0.87 on average) were 58% off, and 86% had the right sign. So rev-vdW-DF2 missed our pass mark (0.2 eV and 25%, with differences under 50% off and 85% right in sign). RPBE met it. Trends between faces are barely tested. No measured case had a halogen, a precursor or a large ligand, or was on Mo or a silicide.", "In all 26 whole reactions that were checked against tabulated enthalpies (of metal halides, carbonyls and RuO₄), all four methods put the way from the gaseous precursor to the film too far uphill, by a mean 1.6 to 1.9 eV a molecule (47% to 57% of the mean size). Their spread doesn't show this error, and how it's shared among the steps is unknown.", "That check is of clean faces. Among spectators only two values were checked, water's binding among O on Ru and CO's barrier to burning among O on Rh (with 0.44 of a layer, against the measured 0.5), and the mean absolute error was 0.18 eV (20% of the mean size) in rev-vdW-DF2, 0.33 (37%) in r²SCAN+rVV10, 0.18 (21%) in optB88-vdW and 0.27 (30%) in RPBE. These are too few for a pass.", "A lower arrangement may exist. A fragment that is no step's reactant has seldom had such a start.", "Of 161 random states and tops on covered faces, a search twice as long from another seed found one lower by over 0.1 eV for 29 (18%), by 1.12 eV at most, and only a higher one for 25. It found one for 1 of the 2 that had none.", "In 14 random cases with no spin in the narrower cells, VASP's r²SCAN+rVV10 gave the saddles' heights over their two ends within 0.008 eV of this program's on average (1.0% of their mean size), and 0.04 eV at worst."], "outcome": "The top is a saddle that was converged on DFT's forces, with a negative curvature along its mode. DFT relaxations from its two sides gave the structures before and after it. Those could stop at 0.05 eV/Å, so either may be a shelf and no true minimum.", "top_above_the_reactants_eV": {"covered": {"rev-vdW-DF2": 0.46, "r²SCAN+rVV10": 0.52, "optB88-vdW": 0.49, "RPBE": 0.57, "range": "0.11 eV, 22% of their mean size (0.06 eV without RPBE)"}, "clean": {"rev-vdW-DF2": 0.0, "r²SCAN+rVV10": 0.0, "optB88-vdW": 0.01, "RPBE": 0.0}}, "top_above_the_free_molecule_eV": {"covered": {"rev-vdW-DF2": -1.08, "r²SCAN+rVV10": -1.09, "optB88-vdW": -1.14, "RPBE": -0.53, "range": "0.61 eV, 64% of their mean size (0.06 eV without RPBE)", "signs": "agree"}, "clean": {"rev-vdW-DF2": -1.62, "r²SCAN+rVV10": -1.81, "optB88-vdW": -1.59, "RPBE": -0.89}}, "top_above_the_products_eV": {"covered": {"rev-vdW-DF2": 0.27, "r²SCAN+rVV10": 0.18, "optB88-vdW": 0.3, "RPBE": 0.24, "range": "0.12 eV, 48% of their mean size (0.12 eV without RPBE)"}, "clean": {"rev-vdW-DF2": 0.3, "r²SCAN+rVV10": 0.33, "optB88-vdW": 0.31, "RPBE": 0.31}}, "reaction_energy_eV": {"covered": {"rev-vdW-DF2": 0.19, "r²SCAN+rVV10": 0.34, "optB88-vdW": 0.19, "RPBE": 0.33, "range": "0.15 eV, 57% of their mean size (0.15 eV without RPBE)", "signs": "agree"}, "clean": {"rev-vdW-DF2": -0.3, "r²SCAN+rVV10": -0.33, "optB88-vdW": -0.31, "RPBE": -0.32}}, "rise_of_the_top_from_the_clean_face_eV": {"rev-vdW-DF2": 0.54, "r²SCAN+rVV10": 0.72, "optB88-vdW": 0.45, "RPBE": 0.36, "range": "0.36 eV, 70% of their mean size (0.27 eV without RPBE)", "signs": "agree"}, "rates": {"about": "By transition-state theory, at kT/h over the highest in free energy of the top and the two sides, with no tunnelling, diffusion or count of equivalent paths. Where two fragments meet, a constant is per site, and is to be multiplied by both coverages. The adsorbate's atoms vibrate harmonically on a rigid slab, with imaginary modes and those under 50 cm⁻¹ raised to that, which understates the entropy of what is loosely bound. They leave out the layer's own vibrations and the entropy of its arrangements.", "°C": [200, 300, 400], "forward": {"rev-vdW-DF2_zero_point_change_to_the_top_eV": -0.06, "rev-vdW-DF2_prefactor_over_the_top_at_300_°C_per_s": "1.4e+13", "log10_rate_constant_per_s": {"rev-vdW-DF2": [8.8, 9.6, 10.2], "r²SCAN+rVV10": [8.2, 9.1, 9.8], "optB88-vdW": [8.5, 9.4, 10.0], "RPBE": [7.7, 8.7, 9.4], "range": [1.1, 0.9, 0.8], "range_without_RPBE": [0.6, 0.5, 0.4]}}, "backward": {"rev-vdW-DF2_zero_point_change_to_the_top_eV": -0.01, "rev-vdW-DF2_prefactor_over_the_top_at_300_°C_per_s": "4.6e+12", "log10_rate_constant_per_s": {"rev-vdW-DF2": [9.9, 10.4, 10.7], "r²SCAN+rVV10": [10.8, 11.2, 11.4], "optB88-vdW": [9.5, 10.1, 10.5], "RPBE": [10.2, 10.6, 10.9], "range": [1.3, 1.1, 0.9], "range_without_RPBE": [1.3, 1.1, 0.9]}}, "from_the_gas": {"about": "Of an ideal gas that is trapped at every collision, and then either leaves or takes this step, on 15 sites a nm².", "collisions_per_site_and_s_at_10_Pa": [11000.0, 9600.0, 8900.0], "log10_chance_per_collision": {"rev-vdW-DF2": [0.0, 0.0, 0.0], "r²SCAN+rVV10": [0.0, 0.0, 0.0], "optB88-vdW": [0.0, 0.0, 0.0], "RPBE": [0.0, -0.1, -0.3], "range": [0.0, 0.1, 0.3], "range_without_RPBE": [0.0, 0.0, 0.0]}}}, "in_rev-vdW-DF2": {"apart": {"AlH(CH3)2*": "Al to 2 Al; H to 1 Al", "Al(CH3)2*": "Al to 3 Al", "H*": "H to 1 Al"}, "along_the_path": {"before": {"eV_against_the_top_on_the_structures_mesh": -0.17, "parting_Al1–H10_Å": 1.83, "bonded": "Al to 2 Al; H to 1 Al"}, "top": {"eV_against_the_top_on_the_structures_mesh": 0.0, "parting_Al1–H10_Å": 2.86, "bonded": "Al to 2 Al; H to 1 Al"}, "after": {"eV_against_the_top_on_the_structures_mesh": 0.0, "parting_Al1–H10_Å": 3.16, "bonded": "Al to 2 Al; H to 1 Al"}}, "at_the_top": {"bonds_to_the_slab_Å": {"Al1–Al(l)": [2.73, 2.9], "H10–Al(l)": [1.62]}, "own_bonds_Å": {"Al1–C2": 1.97, "Al1–C6": 1.97}, "bader_charge_e": "not given, as its basins were doubtful", "work_function_eV": {"the_layer_alone": 4.2, "with_it": 4.43}, "wavenumbers_cm-1": "34i 38 55 66 83 93 115 124 187 331 451 543 570 596 631 666 700 1159 1165 1385 1389 1390 1397 1713 2918 2921 2987 2989 3002 3004", "structure_Å": "Al1 0.00 0.00 5.12; C2 -0.76 1.59 6.00; H3 -1.07 2.37 5.29; H4 -0.03 2.03 6.69; H5 -1.65 1.31 6.58; C6 1.22 -1.26 6.01; H7 1.46 -2.14 5.40; H8 2.16 -0.77 6.29; H9 0.75 -1.62 6.94; H10 2.32 1.67 4.96; Al(l) 0.39 0.22 2.26; Al(l) -1.64 -1.22 3.30; Al(l) 2.51 1.79 3.36"}}, "doubts": ["Some of these results are doubtful; see the notes after them."], "notes_on_the_results": {"doubts": ["AlH(CH3)2* moves distant atoms of the slab or the layer by up to 1.35 Å, so its energy may include a change of the face itself.", "In rev-vdW-DF2 4 of 5 starts of AlH(CH3)2* didn't stay as they were. The lowest of those became Al(CH3)* + CH3* + H*, 0.49 eV below the given state, which may be short-lived.", "In rev-vdW-DF2 1 of 6 starts of AlH(CH3)2* on the clean face didn't stay as they were. The lowest of those became Al(CH3)2* + H*, 0.02 eV below the given state, which may be short-lived.", "Al(CH3)2* moves distant atoms of the slab or the layer by up to 1.21 Å, so its energy may include a change of the face itself.", "In rev-vdW-DF2 1 of 5 starts of Al(CH3)2* didn't stay as they were. The lowest of those moved an atom of the surface by 1.7 Å, 0.04 eV below the given state, which may be short-lived.", "H* moves distant atoms of the slab or the layer by up to 1.47 Å, so its energy may include a change of the face itself.", "The top is taken against the reactant's rearranged layer too."]}, "run_times": ["a search for a fragment's layers with the learned potential PET-MAD (84 atoms): 1,716 s on 16 vCPUs (AMD EPYC).", "anneals by molecular dynamics, and relaxations with a learned potential, and not DFT (83 atoms): 96 s on one shared H100.", "relaxations with a learned potential, and not DFT (83 atoms): 1 s on one shared H100.", "rev-vdW-DF2 relaxation of a slab in our DFT code, 5 runs (83 atoms): 60 to 80 s each on 16 vCPUs (AMD EPYC, Intel Xeon).", "rev-vdW-DF2 single point on a slab in our DFT code, with a search for lower electronic states, 4 runs (83 to 93 atoms): 43 to 574 s each on 16 vCPUs (AMD EPYC, Intel Xeon).", "a search for a fragment's poses with the learned potential PET-MAD (93 atoms): 1,502 s on 16 vCPUs (Intel Xeon).", "a search for a step's saddles with the learned potential PET-MAD, 2 runs (93 atoms): 2,145 to 2,617 s each on 16 vCPUs (AMD EPYC).", "rev-vdW-DF2 search for a saddle and its ends in our DFT code, with the learned potential PET-MAD choosing the steps (93 atoms): 998 s on 16 vCPUs (Intel Xeon).", "r²SCAN+rVV10 single point on a slab in our DFT code, with a search for lower electronic states, 2 runs (83 to 93 atoms): 122 to 426 s each on 16 vCPUs (Intel Xeon).", "optB88-vdW single point on a slab in our DFT code, with a search for lower electronic states, 2 runs (83 to 93 atoms): 40 to 48 s each on 16 vCPUs (AMD EPYC, Intel Xeon).", "RPBE single point on a slab in our DFT code, with a search for lower electronic states, 2 runs (83 to 93 atoms): 32 to 91 s each on 16 vCPUs (AMD EPYC, Intel Xeon).", "rev-vdW-DF2 force constants of an adsorbate by finite differences in our DFT code, 2 runs (93 atoms): 297 to 519 s each on 16 vCPUs (AMD EPYC)."]}